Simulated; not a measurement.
{"formula": "PbAl2I2Br6", "space_group": "C2/m", "property": "effective masses", "method": {"name": "r²SCAN+rVV10 without spin–orbit coupling or phonons, as the bare bands' conductivity masses, averaged over each edge's carriers at 300 K", "program": "The DFT code and BoltzTraP2 26.3.1"}, "notes": ["A carrier's mass is the harmonic mean over directions.", "The distance to the next band is the least at one k-point, among the states within 0.1 eV of the edge.", "Spin–orbit coupling on its heavy atoms can change the masses markedly.", "Coordinates of k are in the reciprocal axes of the conventional cell.", "The remaining notes are on the crystal's structure and ground state.", "Without spin–orbit coupling, the gap in r²SCAN+rVV10 of a halide of Tl or Pb is typically about 10% too narrow.", "With spin–orbit coupling a gap in r²SCAN+rVV10 is usually too narrow, so it needn't be nearer the real one than the gap without."], "caution": "Some of these results are doubtful; see the notes after them.", "values": {"electron_mass_mₑ": 1.0, "electron_masses_by_direction_mₑ": {"at 9° from a": 0.72, "at 9° from the normal to the ab plane": 1.0, "along b": 1.6}, "electron_density_of_states_mass_mₑ": 1.0, "effective_density_of_conduction_states_at_300_K_per_cm3": 2.5e+19, "conduction_bottom_at": "zone-boundary point k = (0, 0, 0.5)", "distance_to_the_next_conduction_band_eV": 0.45, "hole_mass_mₑ": 4.4, "hole_masses_by_direction_mₑ": {"at 30° from [101]": 3.2, "at 8° from [10−1]": 5.3, "along b": 5.8}, "hole_density_of_states_mass_mₑ": 11, "effective_density_of_valence_states_at_300_K_per_cm3": 9.3e+20, "valence_top_at": "Γ", "distance_to_the_next_valence_band_eV": 0.0}, "structure": {"cell": {"a": 13.614, "b": 8.809, "c": 6.641, "beta": 96.98}, "sites": [["Pb", "2a", 0, 0, 0], ["Al", "4i", 0.1957, 0, 0.6346], ["I", "4i", 0.3736, 0, 0.7815], ["Br", "4i", 0.1918, 0, 0.2822], ["Br", "8j", 0.1072, 0.209, 0.7326]], "relaxed_in": "r²SCAN+rVV10", "starting_structure": "a calculated one, made by putting other elements into a structure from the Materials Project or the Crystallography Open Database and relaxing it with the learned potential PET-OMat"}, "ground_state": {"method": "r²SCAN+rVV10", "program": "dft", "energy_above_hull_meV_per_atom": 30, "magnetic_order": "none"}, "notes_on_the_results": {"on_the_method": {"known_error": "We have no test on bands as narrow as its holes', whose masses depend strongly on the functional, and whose real carriers often hop as small polarons."}}, "run_times": {"this_property": ["r²SCAN+rVV10 single point with band energies, 5 runs (11 atoms, 24 k-points): from 9 s (bands at 44 k-points) to 35 s (bands at 320 k-points) on 16 vCPUs (Intel Xeon), summing to 98 s.", "r²SCAN+rVV10 single point with band energies, 2 runs (11 atoms, 24 k-points): 11 s (bands at 1 k-point) and 18 s (bands at 14 k-points) on 4 vCPUs (Intel Xeon).", "BoltzTraP2, band interpolation and Boltzmann transport (11 atoms, 5 bands, 567 irreducible k-points): 24 s on 4 vCPUs (AMD EPYC).", "Together these used 30 vCPU-minutes."]}}